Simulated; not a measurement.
{"formula": "TlAg3HfTe4", "space_group": "P-43m", "property": "band gap", "method": {"name": "HSE06, without phonons or spin–orbit coupling, but for the values that name the coupling", "program": "dft", "known_error": "In our tests on 56 compounds of Tl, Pb or Bi, HSE06 without spin–orbit coupling missed the measured gap by 0.5 eV on average, and was usually too wide."}, "notes": ["The change that spin–orbit coupling makes to the gap is from HSE06 made self-consistent with it.", "In our tests on 16 gaps under 4 eV, HSE06 with the coupling was 0.2 eV narrower than measured on average, and it can be 1 eV narrower in an ionic crystal."], "structure": {"cell": {"a": 6.764}, "sites": [["Tl", "1a", 0, 0, 0], ["Ag", "3c", 0, 0.5, 0.5], ["Hf", "1b", 0.5, 0.5, 0.5], ["Te", "4e", 0.2687, 0.2687, 0.2687]], "relaxed_in": "r²SCAN+rVV10", "starting_structure": "a calculated one from the Open Quantum Materials Database"}, "values": {"band_gap_eV": 2.35, "gap_type": "indirect", "valence_top_at": "R", "conduction_bottom_at": "X", "least_direct_gap_eV": 2.74, "least_direct_gap_at": "X", "band_gap_with_spin_orbit_eV": 2.06, "least_direct_gap_with_spin_orbit_eV": 2.54}, "ground_state": {"method": "r²SCAN+rVV10", "program": "dft", "energy_above_hull_meV_per_atom": 118, "band_gap_eV": 1.86, "band_gap_with_spin_orbit_eV": 1.62, "magnetic_order": "none"}, "run_times": {"this_property": ["HSE06 single point with band energies, 2 runs (9 atoms): 18 s (3×3×3 k-mesh, bands at 4 k-points) and 21 s (32 k-points, bands at 1 k-point) on 16 vCPUs (Intel Xeon).", "HSE06+SOC single point with band energies (9 atoms, 3×3×3 k-mesh, bands at 4 k-points): 3.0 min on 32 vCPUs (Intel Xeon).", "Together these used 1.8 vCPU-hours."]}}